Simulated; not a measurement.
{"formula": "Zn3MnSe4", "space_group": "P-43m", "property": "effective masses", "method": {"name": "r²SCAN without spin–orbit coupling or phonons, as the bare bands' conductivity masses, averaged over each edge's carriers at 300 K", "program": "The DFT code and BoltzTraP2 26.3.1", "known_error": "We have no test on magnets, whose masses depend strongly on the functional."}, "notes": ["The distance to the next band is the least at one k-point, among the states within 0.1 eV of the edge.", "The masses are averaged over magnetic domains.", "Spin–orbit coupling splits a degenerate valence top, and in our tests on nine cubic crystals made the holes' density-of-states mass 1.8 times lighter.", "The moments are held in their order, which a real crystal may have lost at 300 K. Another order, even of nearly the same energy, can halve or double a heavy mass.", "The remaining notes are on the crystal's structure and ground state.", "r²SCAN can choose the wrong magnetic order, or give one to a crystal that really has none."], "caution": "The crystal's structure or ground state is in some doubt; see the notes after the results.", "values": {"electron_mass_mₑ": 0.19, "electron_density_of_states_mass_mₑ": 0.18, "effective_density_of_conduction_states_at_300_K_per_cm3": 1.9e+18, "distance_to_the_next_conduction_band_of_its_spin_eV": 0.47, "hole_mass_mₑ": 1.6, "hole_density_of_states_mass_mₑ": 4.3, "effective_density_of_valence_states_at_300_K_per_cm3": 2.2e+20, "distance_to_the_next_valence_band_of_its_spin_eV": 0.0}, "structure": {"cell": {"a": 5.735}, "sites": [["Zn", "3c", 0, 0.5, 0.5], ["Mn", "1b", 0.5, 0.5, 0.5], ["Se", "4e", 0.2447, 0.2447, 0.2447]], "relaxed_in": "r²SCAN", "starting_structure": "a calculated one from the Alexandria database"}, "ground_state": {"method": "r²SCAN", "program": "dft", "energy_above_hull_meV_per_atom": 123, "magnetic_order": "antiferromagnetic"}, "notes_on_the_results": {"notes": ["Two bands of one spin meet at the valence top, to within 5 meV.", "The magnetic cell is twice as large as the crystal's primitive cell. That folds the bands, so the next band can be the same one, brought from another wavevector.", "The remaining notes are on the crystal's structure and ground state.", "Another structure of this formula, one built by analogy with a form of MgZn₃Se₄, in space group I-42m, lies 110 meV per atom below the crystal.", "Without a U, the gap in r²SCAN of a compound with moments on an open d shell can be several times too narrow."]}, "run_times": {"this_property": ["r²SCAN single point with band energies, 6 runs (16 atoms, 128 k-points, spin-polarised): from 20 s (bands at 24 k-points) to 2.4 min (bands at 320 k-points) on 16 vCPUs, summing to 7.8 min.", "BoltzTraP2, band interpolation and Boltzmann transport (16 atoms, 10 bands, 444 irreducible k-points): 11 s on 4 vCPUs (AMD EPYC).", "Together these used 2.1 vCPU-hours."]}}